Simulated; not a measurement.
{"formula": "Mg(BF4)F", "space_group": "C2/c", "property": "surface energy and band edges", "of": {"face": "(1 1 0)", "termination": "half a plane of F, with B at 1.38 Å, half a plane of F at 1.70 Å and 2 F at 1.92 Å beneath it as cut"}, "method": {"name": "r²SCAN on a slab, with HSE06 for the band edges that are marked so", "program": "dft", "known_error": "In our tests on ten faces, ionisation energies were on average 0.4 eV off in HSE06 and 0.8 in r²SCAN, and up to 1.1 and 1.7 too low (MgO), and seven faces' affinities 0.3 and 0.4 eV off on average, and up to 0.9 and 1.2; the surface energy is untested."}, "notes": ["The band edges are the crystal's own, and leave out the face's states in the gap.", "The cut isn't flat, but goes round some atoms.", "The cut breaks 5.8 Mg–F (2.05 Å) bonds per nm², for the two new faces together.", "The slab is bare and stoichiometric. A learned potential (PET-OMat) chose its cut and starting positions, from which r²SCAN relaxed it, with its middle held. A reconstruction may have been missed.", "The remaining notes are on the crystal's structure and ground state.", "The gap of a halide in r²SCAN is typically 25 to 35% too narrow, by our tests."], "caution": "Some of these results are doubtful; see the notes after them.", "structure": {"cell": {"a": 7.327, "b": 7.101, "c": 7.19, "beta": 119.55}, "sites": [["Mg", "4a", 0, 0, 0], ["B", "4e", 0, 0.3886, 0.25], ["F", "4e", 0, 0.9233, 0.25], ["F", "8f", -0.0049, 0.2749, 0.0875], ["F", "8f", 0.1786, 0.5019, 0.3365]], "relaxed_in": "r²SCAN", "starting_structure": "a calculated one from the Alexandria database", "slab": {"atoms": 70, "thickness_A": 23.7, "surface_cell": {"a": 5.1, "b": 7.19, "gamma": 110.7}}}, "values": {"surface_energy_J_per_m2": 0.28, "ionisation_energy_eV": 10.95, "electron_affinity_eV": 2.47, "ionisation_energy_hse06_eV": 12.12, "electron_affinity_hse06_eV": 2.2, "gap_at_face_eV": 8.37, "filled_surface_states_above_valence_top_eV": 0.1, "tensile_surface_stress_averaged_over_directions_N_per_m": 0.4, "outer_atoms_move_out_from_slab_middle_A": {"F": 0.01}}, "ground_state": {"method": "r²SCAN", "program": "dft", "energy_above_hull_meV_per_atom": 16, "magnetic_order": "none"}, "notes_on_the_results": {"notes": ["The gap is wider than any in our tests, so the band edges may be off by more than in those."]}, "run_times": {"this_property": ["The learned potential PET-OMat, first guess at the structure, which DFT may not use (14 atoms): 8 s on 4 vCPUs (Intel Xeon).", "The learned potential PET-OMat, screening and relaxations of candidate slabs, 3 runs (at most 128 atoms): from 2.4 min (1 face) to 13 min (13 faces) on 16 vCPUs (AMD EPYC), summing to 18 min.", "r²SCAN relaxation in a fixed cell, 5 runs (cell with vacuum): from 19 s (70 atoms, 9 k-points, 5 steps) to 27 s (84 atoms, 9 k-points, 5 steps) on 16 vCPUs, summing to 1.9 min.", "r²SCAN relaxation in a fixed cell (42 atoms, 9 k-points, cell with vacuum, 4 steps): 57 s on 4 vCPUs (Intel Xeon Platinum 8259CL).", "r²SCAN single point, 5 runs (cell with vacuum): from 10 s (56 atoms, 9 k-points) to 19 s (70 atoms, 12 k-points) on 16 vCPUs (AMD EPYC), summing to 74 s.", "r²SCAN single point, 7 runs: from 6 s (14 atoms, 72 k-points) to 32 s (42 atoms, 9 k-points, cell with vacuum) on 4 vCPUs, summing to 2.4 min.", "r²SCAN single point with band energies, 3 runs (cell with vacuum): from 29 s (70 atoms, 9 k-points, bands at 20 k-points) to 56 s (84 atoms, 9 k-points, bands at 16 k-points) on 16 vCPUs, summing to 2.1 min.", "r²SCAN single point with band energies, 2 runs (14 atoms, bands at 1 k-point): 6 s (32 k-points) and 6 s (45 k-points) on 4 vCPUs (Intel Xeon).", "HSE06 single point with band energies (14 atoms, 32 k-points, bands at 1 k-point): 9 s on 16 vCPUs (AMD EPYC).", "HSE06 single point, 3 runs (cell with vacuum): from 26 s (42 atoms, 4 k-points) to 45 s (56 atoms, 4 k-points) on 16 vCPUs, summing to 1.8 min.", "Together these used 7.0 vCPU-hours.", "These runs were for 3 cuts of its faces together."]}}